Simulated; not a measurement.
{"title": "Selective deposition: binding and first reactions of ethanedithiol [1,2-ethanedithiol] on bare W(110)", "notation": "A star marks what is bound to the surface.", "series": [{"series": "Selective deposition: ethanedithiol [1,2-ethanedithiol] on each surface", "what_changes": "the surface"}, {"series": "Selective deposition: each inhibitor on bare W(110)", "what_changes": "the inhibitor"}], "method": {"slab": "The slab was cut from the bulk crystal, with 4 atomic layers. The lowest 2 are held at the bulk's places. For this record DFT relaxed all but the 32 held atoms of the slab's 64 (W₆₄), in a periodic cell of 10.95 by 10.95 Å at 109° (1.13 nm²) that is 25 Å high.", "dft": "Plane-wave PAW DFT, with a cutoff of 510 eV (around which the plane waves fade out), a 3×3 mesh of k-points centred on Γ, Gaussian smearing of 0.2 eV and a dipole correction. Each gas is one molecule in a box, at the same cutoff. Structures were converged on r²SCAN+rVV10's own forces, to 0.03 eV/Å unless a doubt says otherwise, by our optimiser, in which a learned potential only chooses the next point. Each energy is then a single point with a search for lower electronic states, magnetic ones included. The values in optB88-vdW, rev-vdW-DF2 and RPBE are such single points on r²SCAN+rVV10's structures, and not those methods' own minima or saddles. RPBE has no dispersion term, so can put a state that dispersion binds, as it does a large adsorbed molecule, far too high.", "search_for_poses": "Poses of the whole molecule were proposed by the learned potential PET-MAD-S 1.6.0 and another learned potential, from 240 starts and by brief heating. DFT relaxed 6 of the lowest. The bound state is the lowest that stayed whole, of those and of the reactions' own starts, and a lower one may exist.", "search_for_reactions": "The sorts of reaction were chosen by rule, from the molecule's groups and the face's sites. Each was searched with the potential PET-MAD (PET-MAD-S 1.6, learned from r²SCAN without spin), with D3(BJ) added, from many docked starts at a few sites of each kind and from the lowest poses, by climbing from half-made bonds and by driving them. DFT followed the likeliest paths of the likeliest sorts, going by their tops and by how firmly their products are held. A product is its own path's, and a lower one may lie at another site. A saddle has a negative curvature in DFT, and was followed down on both sides. No barrier was searched for between the gas, the bound state and a path's own start. A lower path, or another reaction altogether, may exist.", "warnings": "The optimiser's points go through the program's interface for dynamics, which can warn of a trajectory's energy whenever the search jumps to an unrelated structure. A real change of electronic state at a given structure shows against its single point, and is then listed as a doubt.", "states": "All of these are r²SCAN+rVV10's, unless a key names another method. An atom's number is its place in the cell, and a bonded neighbour is any atom within about 1.3 times the sum of the covalent radii, which at a saddle can be a mere contact. Energies count from the surface before the step, with any arriving gas far away. An imaginary wavenumber is from DFT's curvature along a direction that the optimiser's model gave, so its size is a lower limit. Where a molecule has no bound empty level, its LUMO is a state of its box. A d band's centre is taken from 10 eV below the Fermi level to 5 eV above. The dipole is the whole cell's, and is positive where its positive end is on top. Positions are those of the molecule and the atoms that hold it, with the vacuum along +z."}, "known_errors": ["This method's transition states missed our check against measurements: r²SCAN+rVV10 put 18 of 19, mostly of small molecules on silicon and metals, lower against the gas than experiments do, and was off by 0.38 eV on average (76% of their mean size, or 3.7 decades in a rate at 250 °C), and rev-vdW-DF2 by 0.30 eV (59%). A second check judged r²SCAN+rVV10's mean errors by pass marks that we fixed beforehand. Its measurements are mostly of small molecules, and its desorptions mostly of weakly bound ones, near 200 K. The 55 free-energy barriers to desorption from metals were 22% off, mostly too high, which passes, but is no better than guessing one value for all (rev-vdW-DF2 was 30% off, mostly too low, and misses). Without Au and Ag r²SCAN+rVV10's error is 32%, which would miss. The 31 on bare oxides and graphite were 18% off, which passes (rev-vdW-DF2 was 29% off, and misses). The 20 prefactors of desorption were 1.5 decades off, mostly too high, which only just passes, but is no better than guessing one value for all. The 16 free-energy barriers to a first reaction on metals were 26% off, mostly too low, which misses (rev-vdW-DF2 was 26% off, mostly too low, and misses). The 14 free-energy barriers to a layer's decomposition on metals were 51% off, mostly too high, which misses, and is no better than guessing one value for all (rev-vdW-DF2 was 50% off, and misses). The worst was four times too high, in a perfect layer that left its fragments no free site, and 3 more layers gave no value. The 10 chances that a precursor reacts at a collision were 4.2 decades off, too high in 8, which misses, and is no better than guessing one value for all (rev-vdW-DF2 was 4.0 decades off, too high in 8, and misses). About half of those references are our estimates from the dose that saturates a face, whereas the calculation is for its best site. The 12 chances that H₂ or CH₄ reacts at a collision with a metal were 1.6 decades off, too high in 12, which passes (rev-vdW-DF2 was 1.0 decades off, too high in 10, and passes). The 43 full layers' densities were 27% off, which misses. On metals the outcome was right for 42 of 43 molecules that react on heating, and 18 of 27 that leave whole, which misses. Another 5 of its slowest cases hadn't ended. No rate was checked for a precursor of Mo, Ru or Hf, on a native oxide, or for any precursor on a layer.", "In r²SCAN+rVV10, 39 bound states moved by 0.02 eV on average (1% of the binding), and by 0.2 eV at most. The tops of 34 fastest reactions moved by 0.11 eV (11% of the barrier): four were lower by 0.1 to 0.5 eV, and three were higher, the worst by 0.8 and 1.2 eV. Once a slower reaction's top fell by 0.5 eV, which made it the fastest. Both searches share their potentials and their rules for sites, so they can miss the same path.", "Outside the rates, energies are electronic ones, extrapolated to no smearing, with no zero-point, thermal or entropy terms and no spin–orbit coupling. They hold for this slab and coverage, and the slab's size wasn't varied for this case.", "The face is one ideal slab, without steps, defects or impurities other than any that its description names, and it carries one such molecule in each cell.", "These are calculated steps on ideal slabs, and no forecast of whether or where a film grows, even where the methods agree. A rule that we built on such steps called 22 of 50 published cases of selective deposition rightly (44%), where always saying “no selectivity” gets 25."], "binding": {"value": {"quantity": "adsorption energy, which is negative where it binds. With its sign turned it's the barrier to desorption, if none lies in the way of adsorption", "eV": {"r²SCAN+rVV10": -3.15, "optB88-vdW": -2.54, "rev-vdW-DF2": -2.73, "RPBE": -1.38}, "agreement": "The slab's 3 methods with dispersion agree on the sign, and span 0.61 eV, or 19% of r²SCAN+rVV10's value. RPBE, without dispersion, has the same sign as r²SCAN+rVV10."}, "relaxed_poses_above_the_lowest_in_r²SCAN+rVV10_eV": "0.00 (it reacted), 0.18 (it reacted), 0.38 (it reacted), 1.77, 1.82, 2.18. These are the relaxations' own energies, before any search for a lower magnetic state.", "held_by": "4 bonds between its S and the face's W", "shortest_distances_Å": {"its S to the face's W": 2.42}, "states": {"the surface alone": {"bonded_neighbours_Å": {"W57": "10 W at 2.68 to 3.16", "W60": "10 W at 2.68 to 3.16"}, "bader_charges_e": {"W57": -0.06, "W60": -0.06}, "work_function_eV": 4.99, "d_band_centres_from_the_fermi_level_eV": {"W57": -0.2, "W60": -0.2}, "dipole_e_Å": 0.06}, "the free molecule": {"bonded_neighbours_Å": {"S65": "H69 1.34, C66 1.82", "S68": "H74 1.34, C67 1.82"}, "bader_charges_e": {"S65": 0.0, "S68": 0.0}, "homo_lumo_gap_eV": {"r²SCAN+rVV10": 5.4}}, "the bound molecule": {"bonded_neighbours_Å": {"W57": "S65 2.42, 10 W at 2.68 to 3.21", "W60": "S68 2.42, 10 W at 2.68 to 3.20", "S65": "H69 1.36, C66 1.87, W57 2.42, W61 2.43", "S68": "H74 1.36, C67 1.87, W60 2.42, W56 2.43"}, "bader_charges_e": {"W57": 0.14, "W60": 0.14, "S65": -0.28, "S68": -0.28, "sum over the atoms from the gas": -0.51}, "work_function_eV": 3.49, "dipole_e_Å": 0.99}}, "vibrations": {"method": "r²SCAN+rVV10, harmonic, with imaginary wavenumbers written as negative", "moving_atoms": "C2H6S2", "zero_point_energy_less_the_reactants_eV": 0.06, "wavenumbers_per_cm": [3115, 3107, 3044, 3040, 2397, 2396, 1437, 1428, 1274, 1232, 1138, 1113, 1016, 995, 961, 820, 797, 590, 568, 557, 548, 433, 308, 279, 277, 221, 196, 171, 115, 78]}, "positions_Å": "W56 14.56 12.92 12.71; W57 16.40 15.55 12.67; W60 17.37 12.85 12.67; W61 19.21 15.47 12.71; S65 17.77 15.67 14.66; C66 17.58 14.49 16.10; C67 16.19 13.91 16.09; S68 15.99 12.73 14.66; H69 17.71 16.80 15.42; H70 17.77 15.08 16.99; H71 18.35 13.73 15.98; H72 15.99 13.32 16.99; H73 15.41 14.67 15.97; H74 16.06 11.60 15.42"}, "reactions": [{"sort": "a reaction in which its S–H bond parts", "equation": "ethanedithiol → C₂H₅S₂* + H*", "reacting_bonds": {"where_the_path's_search_began": "as in a pose that reacted while it was relaxed", "bonds_to_break": ["S68–H74"], "pairs_that_the_search_drew_together": ["H74–W59", "S68–W60"]}, "outcome": "No barrier was found along this path. DFT followed it downhill to the reacted state. It starts 0.45 eV below the reactants apart, with the gas's nearest atom 3.8 Å from one of the surface's.", "values": [{"quantity": "reaction energy with all the products on the surface, from the reactants apart", "eV": {"r²SCAN+rVV10": -4.94, "optB88-vdW": -4.13, "rev-vdW-DF2": -4.35, "RPBE": -2.96}, "agreement": "The slab's 3 methods with dispersion agree on the sign, and span 0.81 eV, or 16% of r²SCAN+rVV10's value. RPBE, without dispersion, has the same sign as r²SCAN+rVV10."}], "states": [{"state": "the path's start", "is": "no minimum, but the point from which DFT's free relaxation began, as the potential's search placed it", "energy_eV": -0.45, "lengths_Å": {"S68–H74": 1.35, "H74–W59": 4.6, "S68–W60": 4.25}}, {"state": "the path's end", "is": "a minimum", "energy_eV": -4.94, "lengths_Å": {"S68–H74": 3.49, "H74–W59": 3.72, "S68–W60": 2.46}, "bonded_neighbours_Å": {"W59": "10 W at 2.68 to 3.16", "W60": "H74 2.03, S68 2.46, 10 W at 2.73 to 3.19", "S68": "C67 1.90, W60 2.46, W55 2.48, W56 2.53", "H74": "W64 1.90, W60 2.03, W61 2.05"}, "bader_charges_e": {"W59": 0.01, "W60": 0.3, "S68": -0.66, "H74": -0.49, "sum over the atoms from the gas": -1.37}, "work_function_eV": 3.72, "dipole_e_Å": 0.85, "other_bonds_since_the_reactants": "W53–S65, W55–S68, W56–S68, W57–S65, W60–H74, W61–H74 and W64–H74 formed"}], "positions_Å": {"the path's end": "W53 -4.59 5.17 12.72; W55 -2.74 -0.02 12.70; W56 -3.69 2.58 12.62; W57 -1.81 5.18 12.68; W59 0.03 -0.02 12.65; W60 -0.90 2.59 12.71; W61 0.91 5.17 12.66; W64 1.83 2.57 12.65; S65 -3.16 5.17 14.68; C66 -2.92 3.93 16.06; C67 -3.39 2.53 15.76; S68 -2.29 1.63 14.50; H69 -3.12 6.23 15.53; H70 -3.49 4.33 16.90; H71 -1.85 3.96 16.29; H72 -3.34 1.91 16.65; H73 -4.42 2.51 15.38; H74 0.59 3.48 13.77"}}, {"sort": "scission of its C–S bond", "equation": "ethanedithiol → S* + C₂H₄* + S* + H* + H*, in which further bonds part too", "reacting_bonds": {"where_the_path's_search_began": "over one W atom", "bonds_to_break": ["C67–S68"], "pairs_that_the_search_drew_together": ["C67–W60", "S68–W60"]}, "outcome": "One saddle was found on the path. The product has a lower form, which a learned potential found and DFT relaxed, and the way to it wasn't calculated. The reaction energy is that form's.", "doubts": ["Some of these results are doubtful; see the notes after them."], "values": [{"quantity": "barrier, from the bound molecule to the highest saddle", "eV": {"r²SCAN+rVV10": 0.34, "optB88-vdW": 0.31, "rev-vdW-DF2": 0.28, "RPBE": 0.31}, "agreement": "The slab's 3 methods with dispersion span 0.06 eV, or 18% of r²SCAN+rVV10's value."}, {"quantity": "energy of the highest saddle, from the reactants apart", "eV": {"r²SCAN+rVV10": -2.81, "optB88-vdW": -2.23, "rev-vdW-DF2": -2.45, "RPBE": -1.06}, "agreement": "The slab's 3 methods with dispersion agree on the sign, and span 0.58 eV, or 21% of r²SCAN+rVV10's value. RPBE, without dispersion, has the same sign as r²SCAN+rVV10."}, {"quantity": "reaction energy with all the products on the surface, from the reactants apart", "eV": {"r²SCAN+rVV10": -9.6, "optB88-vdW": -8.36, "rev-vdW-DF2": -8.65, "RPBE": -6.97}, "agreement": "The slab's 3 methods with dispersion agree on the sign, and span 1.24 eV, or 13% of r²SCAN+rVV10's value. RPBE, without dispersion, has the same sign as r²SCAN+rVV10."}], "notes": ["Where two minima follow each other on the path, the saddle between them wasn't located. They can differ in conformation or in bonding."], "states": [{"state": "the saddle", "is": "a saddle", "energy_eV": -2.81, "lengths_Å": {"C67–S68": 1.87, "C67–W60": 3.83, "S68–W60": 2.43}, "imaginary_wavenumber_per_cm": 1023, "bonded_neighbours_Å": {"W60": "S68 2.43, 10 W at 2.70 to 3.19", "C67": "H73 1.09, H72 1.09, C66 1.51, S68 1.87", "S68": "H74 1.36, C67 1.87, W60 2.43, W56 2.44"}, "bader_charges_e": {"W60": 0.14, "C67": -0.06, "S68": -0.27, "sum over the atoms from the gas": -0.65}, "work_function_eV": 3.62, "dipole_e_Å": 0.91, "other_bonds_since_the_reactants": "W56–S68, W57–S65, W61–S65 and W62–S65 formed"}, {"state": "the settled product", "bonded_neighbours_Å": {"W60": "S68 2.40, 10 W at 2.65 to 3.36", "C67": "H72 1.09, H73 1.09, C66 1.48, W61 2.20", "S68": "W55 2.40, W60 2.40, W59 2.65, W56 2.88"}, "bader_charges_e": {"W60": 0.17, "C67": -0.24, "S68": -0.93}, "work_function_eV": 4.63, "dipole_e_Å": 0.28}], "notes_on_the_results": {"doubts": ["C67–S68 parted between intermediate 1 and the path's end, where no saddle was located, so the saddles given are those of other parts of the step.", "By intermediate 1, W57–S65, W58–H69, W61–S65, W62–S65, W62–H69 and W63–H69 formed, and S65–H69 parted too. The energies include that.", "By the path's end, W49–C66, W50–H74, W51–H69, W54–H74, W55–S68, W55–H74, W56–S68, W58–S65 and 3 more formed, and S65–C66 and S68–H74 parted too. The energies include that.", "At the saddle none of the step's own bonds is clearly forming or breaking: each is either well beyond a bond's length or little changed by the unstable mode, in which H69 moves most. So it's either a very loose saddle or that of another motion on the way, such as a group's turning. Values that rest on it are this path's, and a better path may lie lower."]}}, {"sort": "scission of its S–H bond", "equation": "ethanedithiol → C₂H₅S₂* + H*, by S–H scission", "reacting_bonds": {"where_the_path's_search_began": "with the molecule's H brought to a W atom bonded to ten W, and its S to a W atom bonded to ten W", "bonds_to_break": ["S68–H74"], "pairs_that_the_search_drew_together": ["H74–W49", "S68–W61"]}, "outcome": "One saddle was found on the path.", "values": [{"quantity": "barrier, from the bound molecule to the highest saddle", "eV": {"r²SCAN+rVV10": 0.34, "optB88-vdW": 0.31, "rev-vdW-DF2": 0.28, "RPBE": 0.31}, "agreement": "The slab's 3 methods with dispersion span 0.06 eV, or 18% of r²SCAN+rVV10's value."}, {"quantity": "energy of the highest saddle, from the reactants apart", "eV": {"r²SCAN+rVV10": -2.81, "optB88-vdW": -2.23, "rev-vdW-DF2": -2.45, "RPBE": -1.06}, "agreement": "The slab's 3 methods with dispersion agree on the sign, and span 0.58 eV, or 21% of r²SCAN+rVV10's value. RPBE, without dispersion, has the same sign as r²SCAN+rVV10."}, {"quantity": "reaction energy with all the products on the surface, from the reactants apart", "eV": {"r²SCAN+rVV10": -4.74, "optB88-vdW": -4.05, "rev-vdW-DF2": -4.23, "RPBE": -2.84}, "agreement": "The slab's 3 methods with dispersion agree on the sign, and span 0.69 eV, or 15% of r²SCAN+rVV10's value. RPBE, without dispersion, has the same sign as r²SCAN+rVV10."}], "notes": ["In the potential, 11 of the 20 paths that were found reached the product with no saddle."], "states": [{"state": "the saddle", "is": "a saddle", "energy_eV": -2.81, "lengths_Å": {"S68–H74": 1.52, "H74–W49": 2.97, "S68–W61": 2.43}, "imaginary_wavenumber_per_cm": 1023, "bonded_neighbours_Å": {"W49": "S68 2.40, 10 W at 2.65 to 3.19", "W61": "S68 2.43, 10 W at 2.69 to 3.19", "S68": "H74 1.52, C67 1.91, W49 2.40, W61 2.43, W64 2.96", "H74": "S68 1.52"}, "bader_charges_e": {"W49": 0.17, "W61": 0.15, "S68": -0.45, "H74": -0.02, "sum over the atoms from the gas": -0.65}, "work_function_eV": 3.62, "dipole_e_Å": 0.91, "other_bonds_since_the_reactants": "W50–S65, W54–S65 and W64–S68 formed"}, {"state": "the path's end", "is": "a minimum", "energy_eV": -4.74, "lengths_Å": {"S68–H74": 3.23, "H74–W49": 3.67, "S68–W61": 2.46}, "bonded_neighbours_Å": {"W49": "S68 2.43, 10 W at 2.67 to 3.20", "W61": "S68 2.46, 10 W at 2.70 to 3.20", "S68": "C67 1.87, W49 2.43, W61 2.46, W64 2.94", "H74": "W64 1.91, W63 2.01, W52 2.06"}, "bader_charges_e": {"W49": 0.21, "W61": 0.2, "S68": -0.59, "H74": -0.49, "sum over the atoms from the gas": -1.29}, "work_function_eV": 3.81, "dipole_e_Å": 0.79, "other_bonds_since_the_reactants": "W49–S68, W50–S65, W52–H74, W54–S65, W63–H74, W64–S68 and W64–H74 formed"}]}], "other_sorts_that_were_searched": [{"sort": "scission of one of its C–H bonds", "equation": "ethanedithiol → C₂H₅S₂* + H*, by C–H scission", "outcome": "The potential ranked it behind those above, so DFT didn't follow it."}], "rates": {"about": "Rates are by transition-state theory, from each named method's energies on r²SCAN+rVV10's structures, with a value for each temperature. The spread is the range of the methods' logarithms. rev-vdW-DF2 and optB88-vdW are close kin, so their agreement shows little. Gases are ideal, with their translation, rigid rotation, symmetry number and spin. Calculated vibrations are r²SCAN+rVV10's harmonic ones, of the whole molecule and of the surface's light atoms that it engages. A small imaginary one counts as real, and any under 50 cm⁻¹ is raised to that. Estimated vibrations come from a rule of ours, which turns a gas's rigid motions into soft vibrations and is fitted to calculated ones, so their prefactors are only typical ones. On 919 calculated states, most of them outside that fit, it misses the free energy's thermal part by 12% on average (about 13-fold in a rate at 280 °C), and by far more with bulky ligands, so it's shifted to match a like calculated state where there is one. Every site is taken to cover 0.2 nm², to match the calculated one, to ignore its neighbours and to trap each molecule that strikes it while it's empty. Desorption follows from that by detailed balance. “At once” marks a constant over kT/h, about 10¹³ s⁻¹, where this theory fails and no spread is given. A reaction's rate is how fast an unreacted site is converted for good, if that were its only reaction. A product can fall back until its by-product leaves, or until a further step uses it up, which is assumed to take a second. Only the time that a site spends unreacted is counted, so a rate can exceed that step's. A reaction with no barrier, whose product lies below the bound molecule, is taken straight from the gas, with no wait as that molecule, so its rate is an upper limit. An H atom that splits off an arriving molecule on a metal is assumed not to return. The rate includes the wait for a molecule, so it can't exceed the collisions, and methods that all reach that limit may still differ on the barrier. Tunnelling, other conformers and a weakly bound molecule's free gliding are left out, so the spread isn't the whole error. These are single steps on an ideal face, and not rates of growth.", "celsius": [150, 250, 350, 450], "gas_pressure_Pa": 10, "log10_collisions_with_a_site_per_second": [4.4, 4.4, 4.3, 4.3], "the_whole_molecule": {"vibrations": "calculated", "entropy_of_adsorption_J_per_mol_K_at_250_C_and_1_bar": -217, "desorption": {"log10_prefactor_per_second_at_250_C": 19.5, "arrhenius_activation_energy_eV_at_250_C": {"r²SCAN+rVV10": 3.07, "rev-vdW-DF2": 2.64, "optB88-vdW": 2.45}, "log10_rate_constant_per_second": {"r²SCAN+rVV10": [-17.1, -10.1, -5.4, -2.0], "rev-vdW-DF2": [-12.0, -6.0, -1.9, 1.0], "optB88-vdW": [-9.8, -4.2, -0.4, 2.3], "spread": [7.3, 5.9, 5.0, 4.3]}}, "log10_share_of_sites_taken_if_it_did_not_react": {"r²SCAN+rVV10": [0.0, 0.0, 0.0, 0.0], "rev-vdW-DF2": [0.0, 0.0, 0.0, 0.0], "optB88-vdW": [0.0, 0.0, 0.0, 0.0], "spread": [0.0, 0.0, 0.0, 0.0]}}, "reactions": [{"equation": "ethanedithiol → C₂H₅S₂* + H*", "note": "No barrier was found on the path to its product, so its rate is an upper limit.", "vibrations": "calculated", "log10_chance_that_a_colliding_molecule_reacts_before_it_leaves": {"r²SCAN+rVV10": [0.0, 0.0, 0.0, 0.0], "rev-vdW-DF2": [0.0, 0.0, 0.0, 0.0], "optB88-vdW": [0.0, 0.0, 0.0, 0.0], "spread": [0.0, 0.0, 0.0, 0.0]}, "log10_rate_per_site_per_second_if_it_were_the_only_reaction": {"r²SCAN+rVV10": [4.4, 4.4, 4.3, 4.3], "rev-vdW-DF2": [4.4, 4.4, 4.3, 4.3], "optB88-vdW": [4.4, 4.4, 4.3, 4.3], "spread": [0.0, 0.0, 0.0, 0.0]}}, {"equation": "ethanedithiol → S* + C₂H₄* + S* + H* + H*, in which further bonds part too", "vibrations": "calculated and estimated", "over_its_transition_state_from_the_bound_molecule": {"log10_prefactor_per_second_at_250_C": 13.4, "log10_rate_constant_per_second": {"r²SCAN+rVV10": [9.8, 10.5, 10.9, 11.3], "rev-vdW-DF2": [10.5, 11.0, 11.4, 11.7], "optB88-vdW": [10.2, 10.8, 11.2, 11.5], "spread": [0.7, 0.5, 0.5, 0.4]}}, "log10_rate_per_site_per_second_if_it_were_the_only_reaction": {"r²SCAN+rVV10": [4.4, 4.4, 4.3, 4.3], "rev-vdW-DF2": [4.4, 4.4, 4.3, 4.3], "optB88-vdW": [4.4, 4.4, 4.3, 4.3], "spread": [0.0, 0.0, 0.0, 0.0]}}, {"equation": "ethanedithiol → C₂H₅S₂* + H*, by S–H scission", "vibrations": "calculated and estimated", "over_its_transition_state_from_the_bound_molecule": {"log10_prefactor_per_second_at_250_C": 13.4, "log10_rate_constant_per_second": {"r²SCAN+rVV10": [9.8, 10.4, 10.9, 11.3], "rev-vdW-DF2": [10.5, 11.0, 11.4, 11.7], "optB88-vdW": [10.2, 10.8, 11.2, 11.5], "spread": [0.7, 0.6, 0.5, 0.4]}}, "log10_rate_per_site_per_second_if_it_were_the_only_reaction": {"r²SCAN+rVV10": [4.4, 4.4, 4.3, 4.3], "rev-vdW-DF2": [4.4, 4.4, 4.3, 4.3], "optB88-vdW": [4.4, 4.4, 4.3, 4.3], "spread": [0.0, 0.0, 0.0, 0.0]}}]}, "run_times": ["placing of the adsorbate's starts, by geometry alone: 2 s on 4 vCPUs (Intel Xeon).", "relaxations with a learned potential, and not DFT, 2 runs (74 atoms): 1 to 34 s each on one shared H100.", "anneals by molecular dynamics, and relaxations with a learned potential, and not DFT, 4 runs (74 atoms): 31 to 107 s each on one shared H100.", "search for poses with the learned potential PET-MAD-S 1.6.0 and D3 (74 atoms): 748 s on 16 vCPUs (AMD EPYC).", "r²SCAN+rVV10 relaxation, with the learned potential PET-MAD choosing the steps, 10 runs (64 to 74 atoms): 85 to 434 s each on 16 vCPUs (AMD EPYC, Intel Xeon).", "r²SCAN+rVV10 single point, with a search for lower electronic states, 14 runs (64 to 74 atoms): 524 to 2,346 s each on 16 vCPUs (AMD EPYC, Intel Xeon).", "r²SCAN+rVV10 relaxation of a molecule in the DFT code, with the learned potential PET-MAD choosing the steps (10 atoms): 45 s on 8 vCPUs (Intel Xeon).", "r²SCAN+rVV10 single point of a molecule in the DFT code, with a search for lower electronic states (10 atoms): 73 s on 8 vCPUs (Intel Xeon).", "search for the step's paths with the learned potential PET-MAD and D3(BJ), 3 runs (74 atoms): 747 to 2,340 s each on 16 vCPUs (AMD EPYC, Intel Xeon).", "r²SCAN+rVV10 search for saddles and their ends in the DFT code, with the learned potential PET-MAD choosing the steps, 3 runs (74 atoms): 786 to 9,270 s each on 32 vCPUs (AMD EPYC, Intel Xeon).", "rev-vdW-DF2 single point of a molecule in the DFT code, with a search for lower electronic states (10 atoms): 28 s on 8 vCPUs (Intel Xeon).", "optB88-vdW single point of a molecule in the DFT code, with a search for lower electronic states (10 atoms): 32 s on 8 vCPUs (Intel Xeon).", "RPBE single point of a molecule in the DFT code, with a search for lower electronic states (10 atoms): 15 s on 8 vCPUs (Intel Xeon).", "rev-vdW-DF2 single point, with a search for lower electronic states, 4 runs (64 to 74 atoms): 237 to 436 s each on 16 vCPUs (AMD EPYC).", "optB88-vdW single point, with a search for lower electronic states, 4 runs (64 to 74 atoms): 236 to 981 s each on 16 vCPUs (AMD EPYC, Intel Xeon).", "RPBE single point, with a search for lower electronic states, 4 runs (64 to 74 atoms): 229 to 322 s each on 16 vCPUs (AMD EPYC).", "rev-vdW-DF2 single points on 3 structures in the DFT code, with a search for lower electronic states (74 atoms): 939 s on 16 vCPUs (AMD EPYC).", "optB88-vdW single points on 3 structures in the DFT code, with a search for lower electronic states (74 atoms): 878 s on 16 vCPUs (AMD EPYC).", "RPBE single points on 3 structures in the DFT code, with a search for lower electronic states (74 atoms): 1,075 s on 16 vCPUs (AMD EPYC).", "rev-vdW-DF2 single points on 4 structures in the DFT code, with a search for lower electronic states (74 atoms): 1,754 s on 16 vCPUs (AMD EPYC).", "optB88-vdW single points on 4 structures in the DFT code, with a search for lower electronic states (74 atoms): 1,899 s on 16 vCPUs (Intel Xeon).", "RPBE single points on 4 structures in the DFT code, with a search for lower electronic states (74 atoms): 1,113 s on 16 vCPUs (AMD EPYC).", "r²SCAN+rVV10 force constants by finite differences in the DFT code, 2 runs (74 atoms): 1,984 to 3,030 s each on 16 vCPUs (AMD EPYC).", "r²SCAN+rVV10 force constants by finite differences in the DFT code (10 atoms): 361 s on 8 vCPUs (Intel Xeon)."]}